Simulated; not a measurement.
{"material": "Ag(001) on HfC(110) (rock salt structure)", "family": "metal films on conducting carbides and nitrides", "design": {"metal": "Ag(001)", "substrate": "HfC(110)"}, "interface": "Ag(001) on HfC(110) (rock salt structure)", "metal_structure": "fcc", "model": "A clean film on a clean face, at 0 K. It is strained to a common cell with at least six of its atoms to a layer, and never to a smaller one or a multiple of that, even where the two lattices match, so it usually meets the face at many different sites. The work of adhesion is the work to part them, or twice the metal's surface energy if that is less. The contact angle follows from it by the Young–Dupré equation.", "method": "r²SCAN+rVV10 with PAW, in the DFT code. The learned potential PET-MAD searched for the face's reconstruction and the film's placing, and DFT relaxed the lowest that it found, with the ceramic's lower half held and the film's outer layers rigid. There is no dipole correction. The film was laid on two reconstructions. The first is from a search of the face's smallest cell, and the second is the lowest that fits this cell from further searches, of larger cells too. The work is counted from the more stable interface, which is the first, to the lower of the two bare slabs and of the two free films. The structures, the distances and the work before the sides relax are that interface's. The ceramic's surface energy is that of the lowest reconstruction that PET-MAD found in short searches of the face's smallest cell and of larger ones, by r²SCAN+rVV10, with its own PAW datasets and a smooth cutoff centred on 390 eV. It was relaxed on the slab's top, and the underside's share was taken off, so that the value is for a slab with it on both faces. A longer search might lower it. Each material's crystal, the ceramic's surface energy and the metal's were calculated once beforehand, and aren't among this design's timed runs. The crystals are from the DFT code, and a surface energy whose method isn't given above is from the DFT code.", "check_against_measurements": {"summary": "The work of adhesion was compared with published wetting, mostly read at second hand (Samsonov 1980, Xiao 1996, Nicholas 1998, Frage 2002, and others). Nearly all is of liquid drops, whose works were divided by 0.78, the median ratio of the liquids' measured tensions to the calculated surface energies. Only six pairs on these crystals were scored, too few for a verdict. Changes between Ag, Cu, Co and Ni on TiN were 0.89 J/m² off, against 1.68 for predicting none. The one change of substrate was 2.7 J/m² off, against a single doubtful angle for Co on ZrN, so the least change is supported only for a change of metal. On TiN and TiC, Ag, Cu, Co and Sn came out 0.5 to 1.2 J/m² too high. Pairs that reacted in the laboratory or were disputed were left out, though some are allowed here, such as Co on TiC. The angle was not scored, and the height is unchecked. Those six are all on the rock salt structure. Two that were found later, Cu on Mo₂C and Ag on Ti₂SnC, were missed by 0.1 and 0.2 J/m². The second was calculated to wet fully, so its value is just twice silver's surface energy. The other structures are unchecked, as are films of Sb, Bi and compounds.", "properties": {"work of adhesion": {"bar": "missed, with an error in a change of 1.30 J/m² where at most 0.45 was allowed, on 4 independent changes where 8 were needed", "least_change_taken_as_resolved": "1.5 J/m²"}}}, "caution": "Some of these results are doubtful; see the notes after them.", "work_of_adhesion_J_per_m2": 2.26, "work_to_part_J_per_m2": 2.26, "work_to_part_before_sides_relax_J_per_m2": 3.05, "work_to_part_by_PET_MAD_J_per_m2": null, "given_back_as_sides_relax_J_per_m2": null, "contact_angle_degrees": 42, "metal_surface_energy_J_per_m2": 1.29, "ceramic_surface_energy_mean_of_both_faces_J_per_m2": 3.9, "first_layer_above_highest_ceramic_atom_angstrom": 2.11, "first_layer_to_nearest_ceramic_atom": {"Ag–C": {"least_angstrom": 2.18, "mean_angstrom": 2.79, "film_atoms": 11, "film_atoms_near_the_least": 6, "near_means_within_angstrom": 0.35}, "Ag–Hf": {"least_angstrom": 2.75, "mean_angstrom": 2.96, "film_atoms": 11, "film_atoms_near_the_least": 8, "near_means_within_angstrom": 0.35}}, "in_the_top_angstrom_of_a_cell_of_the_bare_face": "1 C and 1 Hf, for the reconstruction under the film", "area_angstrom2": 91.0, "film_principal_strains": [0.0277, -0.0311], "angle_as_laid_between_film_shortest_in_plane_bond_and_face_shortest_repeat_degrees": 25.2, "k_mesh": [4, 2, 1], "structure_relaxed_by_PET_MAD": {"cell_angstrom": [[-6.548, 0.0, 0.0], [-3.274, -13.891, 0.0], [0.0, 0.0, 26.044]], "elements": ["C", "C", "C", "C", "C", "C", "Hf", "Hf", "Hf", "Hf", "Hf", "Hf", "C", "C", "C", "C", "C", "C", "Hf", "Hf", "Hf", "Hf", "Hf", "Hf", "C", "C", "C", "C", "C", "C", "Hf", "Hf", "Hf", "Hf", "Hf", "Hf", "C", "C", "C", "C", "C", "C", "Hf", "Hf", "Hf", "Hf", "Hf", "Hf", "C", "C", "C", "C", "C", "C", "Hf", "Hf", "Hf", "Hf", "Hf", "Hf", "Ag", "Ag", "Ag", "Ag", "Ag", "Ag", "Ag", "Ag", "Ag", "Ag", "Ag", "Ag", "Ag", "Ag", "Ag", "Ag", "Ag", "Ag", "Ag", "Ag", "Ag", "Ag", "Ag", "Ag", "Ag", "Ag", "Ag", "Ag", "Ag", "Ag", "Ag", "Ag", "Ag", "Ag", "Ag", "Ag", "Ag", "Ag", "Ag", "Ag", "Ag", "Ag", "Ag", "Ag"], "positions_angstrom": [[-6.548, -6.946, 5.5], [-6.548, -2.316, 5.5], [-3.274, -6.946, 5.5], [-3.274, -2.316, 5.5], [-6.548, -11.576, 5.5], [-3.274, -11.576, 5.5], [-6.548, -9.26, 5.58], [-6.548, -4.629, 5.58], [-3.274, -9.26, 5.58], [-3.274, -4.629, 5.58], [-6.548, -13.89, 5.58], [-3.274, -13.89, 5.58], [-4.912, -9.26, 7.022], [-4.912, -4.63, 7.022], [-8.186, -9.26, 7.022], [-1.638, -4.63, 7.022], [-4.912, -13.89, 7.022], [-8.186, -13.89, 7.022], [-4.911, -6.945, 7.056], [-4.911, -2.314, 7.056], [-8.185, -6.945, 7.056], [-1.637, -2.314, 7.056], [-4.911, -11.575, 7.056], [-8.185, -11.575, 7.056], [-6.548, -6.945, 8.716], [-6.548, -2.315, 8.716], [-3.274, -6.945, 8.716], [-3.274, -2.315, 8.716], [-6.548, -11.576, 8.716], [-3.274, -11.576, 8.716], [-6.548, -9.26, 8.716], [-6.548, -4.63, 8.716], [-3.274, -9.26, 8.716], [-3.274, -4.63, 8.716], [-3.274, 0.0, 8.716], [0.0, 0.0, 8.716], [-4.915, -9.259, 10.384], [-4.936, -4.633, 10.407], [-8.189, -9.26, 10.382], [-1.65, -4.632, 10.409], [-4.889, -13.892, 10.411], [-8.167, -13.892, 10.414], [-4.93, -6.936, 10.381], [-4.9, -2.314, 10.4], [-1.642, -6.935, 10.384], [-1.632, -2.316, 10.393], [-4.899, -11.587, 10.39], [-8.178, -11.585, 10.392], [-6.557, -6.935, 11.963], [-6.546, -2.314, 11.939], [-3.282, -6.94, 11.915], [-3.274, -2.338, 11.975], [-6.55, -11.574, 11.921], [-3.277, -11.575, 11.959], [-6.558, -9.253, 11.849], [-6.572, -4.595, 11.908], [-3.276, -9.269, 11.85], [-3.317, -4.63, 11.884], [-6.508, -13.906, 11.9], [-3.24, -13.914, 11.92], [-9.8, -16.124, 14.134], [-7.533, -14.476, 14.435], [-11.228, -13.767, 14.458], [-11.528, -20.701, 13.542], [-8.422, -18.489, 14.421], [-12.56, -16.817, 14.098], [-12.909, -23.343, 14.6], [-10.046, -22.812, 14.593], [-14.655, -21.105, 13.532], [-11.437, -25.563, 13.568], [-14.855, -25.089, 13.542], [-11.863, -15.477, 16.492], [-9.239, -14.134, 16.482], [-6.474, -12.842, 16.398], [-13.171, -19.155, 16.329], [-10.626, -17.951, 16.239], [-7.958, -16.632, 16.432], [-14.764, -22.979, 16.544], [-11.997, -21.609, 16.442], [-9.364, -20.45, 16.259], [-13.667, -25.532, 16.253], [-11.045, -24.368, 16.494], [-9.889, -16.045, 18.506], [-7.21, -14.782, 18.506], [-11.08, -13.519, 18.506], [-11.377, -19.833, 18.506], [-8.699, -18.571, 18.506], [-12.568, -17.308, 18.506], [-12.866, -23.622, 18.506], [-10.187, -22.359, 18.506], [-14.056, -21.096, 18.506], [-11.675, -26.147, 18.506], [-15.544, -24.885, 18.506], [-11.824, -15.414, 20.544], [-9.145, -14.151, 20.544], [-6.466, -12.888, 20.544], [-13.312, -19.202, 20.544], [-10.633, -17.939, 20.544], [-7.954, -16.676, 20.544], [-14.8, -22.99, 20.544], [-12.122, -21.728, 20.544], [-9.443, -20.465, 20.544], [-13.61, -25.516, 20.544], [-10.931, -24.253, 20.544]]}, "structure_relaxed_by_DFT": {"cell_angstrom": [[-6.548, 0.0, 0.0], [-3.274, -13.891, 0.0], [0.0, 0.0, 26.044]], "elements": ["C", "C", "C", "C", "C", "C", "Hf", "Hf", "Hf", "Hf", "Hf", "Hf", "C", "C", "C", "C", "C", "C", "Hf", "Hf", "Hf", "Hf", "Hf", "Hf", "C", "C", "C", "C", "C", "C", "Hf", "Hf", "Hf", "Hf", "Hf", "Hf", "C", "C", "C", "C", "C", "C", "Hf", "Hf", "Hf", "Hf", "Hf", "Hf", "C", "C", "C", "C", "C", "C", "Hf", "Hf", "Hf", "Hf", "Hf", "Hf", "Ag", "Ag", "Ag", "Ag", "Ag", "Ag", "Ag", "Ag", "Ag", "Ag", "Ag", "Ag", "Ag", "Ag", "Ag", "Ag", "Ag", "Ag", "Ag", "Ag", "Ag", "Ag", "Ag", "Ag", "Ag", "Ag", "Ag", "Ag", "Ag", "Ag", "Ag", "Ag", "Ag", "Ag", "Ag", "Ag", "Ag", "Ag", "Ag", "Ag", "Ag", "Ag", "Ag", "Ag"], "positions_angstrom": [[-6.548, -6.946, 5.5], [-6.548, -2.316, 5.5], [-3.274, -6.946, 5.5], [-3.274, -2.316, 5.5], [-6.548, -11.576, 5.5], [-3.274, -11.576, 5.5], [-6.548, -9.26, 5.58], [-6.548, -4.629, 5.58], [-3.274, -9.26, 5.58], [-3.274, -4.629, 5.58], [-6.548, -13.89, 5.58], [-3.274, -13.89, 5.58], [-4.912, -9.26, 7.022], [-4.912, -4.63, 7.022], [-8.186, -9.26, 7.022], [-1.638, -4.63, 7.022], [-4.912, -13.89, 7.022], [-8.186, -13.89, 7.022], [-4.911, -6.945, 7.056], [-4.911, -2.314, 7.056], [-8.185, -6.945, 7.056], [-1.637, -2.314, 7.056], [-4.911, -11.575, 7.056], [-8.185, -11.575, 7.056], [-6.548, -6.945, 8.716], [-6.548, -2.315, 8.716], [-3.274, -6.945, 8.716], [-3.274, -2.315, 8.716], [-6.548, -11.576, 8.716], [-3.274, -11.576, 8.716], [-6.548, -9.26, 8.716], [-6.548, -4.63, 8.716], [-3.274, -9.26, 8.716], [-3.274, -4.63, 8.716], [-3.274, 0.0, 8.716], [0.0, 0.0, 8.716], [-4.909, -9.257, 10.375], [-4.928, -4.631, 10.404], [-8.184, -9.259, 10.378], [-1.645, -4.628, 10.408], [-4.886, -13.892, 10.404], [-8.167, -13.892, 10.406], [-4.917, -6.938, 10.346], [-4.903, -2.312, 10.35], [-1.642, -6.93, 10.354], [-1.63, -2.318, 10.348], [-4.9, -11.586, 10.349], [-8.173, -11.585, 10.352], [-6.558, -6.935, 11.955], [-6.538, -2.313, 11.922], [-3.278, -6.939, 11.913], [-3.271, -2.339, 11.947], [-6.542, -11.569, 11.912], [-3.268, -11.575, 11.943], [-6.548, -9.261, 11.846], [-6.564, -4.595, 11.911], [-3.272, -9.259, 11.848], [-3.312, -4.632, 11.899], [-6.507, -13.905, 11.896], [-3.236, -13.909, 11.924], [-9.819, -16.127, 14.104], [-7.615, -14.41, 14.396], [-11.304, -13.787, 14.419], [-11.531, -20.741, 13.553], [-8.402, -18.486, 14.388], [-12.6, -16.728, 14.083], [-12.91, -23.336, 14.582], [-10.039, -22.832, 14.568], [-14.655, -21.107, 13.529], [-11.411, -25.538, 13.571], [-14.818, -25.091, 13.521], [-11.881, -15.486, 16.447], [-9.302, -14.157, 16.422], [-6.499, -12.861, 16.377], [-13.156, -19.142, 16.276], [-10.624, -17.949, 16.155], [-7.968, -16.624, 16.376], [-14.767, -22.97, 16.499], [-11.989, -21.602, 16.385], [-9.373, -20.436, 16.219], [-13.689, -25.54, 16.225], [-11.062, -24.369, 16.446], [-9.902, -16.043, 18.411], [-7.223, -14.78, 18.411], [-11.092, -13.517, 18.411], [-11.39, -19.831, 18.411], [-8.711, -18.568, 18.411], [-12.58, -17.305, 18.411], [-12.878, -23.619, 18.411], [-10.199, -22.357, 18.411], [-14.069, -21.094, 18.411], [-11.687, -26.145, 18.411], [-15.557, -24.882, 18.411], [-11.836, -15.411, 20.449], [-9.158, -14.148, 20.449], [-6.479, -12.886, 20.449], [-13.324, -19.2, 20.449], [-10.646, -17.937, 20.449], [-7.967, -16.674, 20.449], [-14.813, -22.988, 20.449], [-12.134, -21.725, 20.449], [-9.455, -20.462, 20.449], [-13.622, -25.514, 20.449], [-10.943, -24.251, 20.449]]}, "notes_on_the_results": {"warnings": ["The first layer's atoms have moved sideways against one another by 0.6 Å in rms, so that layer has turned or rearranged under the rest of the film, and the results are for that structure.", "The interface on the other reconstruction lies within 0.1 J/m² of this one, which is too near to tell which would form. It has a height of 1.53 Å.", "The film lies on a reconstruction that, when bare, is 0.23 J/m² above the other. The work to part assumes that the face has time to rebuild as it's bared, and would be 2.49 J/m² if it hadn't.", "The lowest reconstruction that was found lies 0.03 J/m² below the bare slab to which the work to part is counted, but doesn't fit this cell. So the work may be up to that much too high. The searches were short, so there may be lower ones."], "why_null": "work_to_part_by_PET_MAD_J_per_m2 and given_back_as_sides_relax_J_per_m2 weren't calculated for the slabs that give the work to part."}, "run_times": ["search of a film's placings with PET-MAD (104 atoms): 83 s on 16 vCPUs (AMD EPYC).", "r²SCAN+rVV10 relaxation of a slab, 5 runs (44 to 104 atoms): 53 to 1,051 s each on 16 vCPUs (Intel Xeon).", "r²SCAN+rVV10 single point of a bare slab, 2 runs (60 atoms): 38 to 104 s each on 16 vCPUs (AMD EPYC, Intel Xeon).", "r²SCAN+rVV10 single point of a bare film in the DFT code, 2 runs (44 atoms): 16 to 25 s each on 16 vCPUs (AMD EPYC).", "r²SCAN+rVV10 single point of a joined cell, 2 runs (104 atoms): 74 to 166 s each on 16 vCPUs (Intel Xeon).", "search of a film's placings with PET-MAD (104 atoms): 80 s on 16 vCPUs (AMD EPYC).", "r²SCAN+rVV10 relaxation of a joined cell (104 atoms): 384 s on 16 vCPUs (Intel Xeon).", "r²SCAN+rVV10 relaxation of a bare slab, 2 runs (60 atoms): 59 to 312 s each on 16 vCPUs (AMD EPYC, Intel Xeon).", "r²SCAN+rVV10 relaxation of a bare film in the DFT code, 2 runs (44 atoms): 53 to 527 s each on 16 vCPUs (Intel Xeon)."]}